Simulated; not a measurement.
{"formula": "SrNi3Ti4O12", "space_group": "Im-3", "property": "electric field gradients and quadrupole couplings", "method": {"name": "r²SCAN+U (U = 2.4 eV on Ni and 1.4 eV on Ti)", "program": "our DFT code", "known_error": "In our tests on 74 crystals, none a known magnet or with a U, 83 quadrupole couplings lay typically 10% from the measured ones, but small ones can be far off, and in four salts with nearly degenerate d orbitals Fe's Mössbauer splittings were mostly 1.6 to 3 times too large."}, "notes": ["The gradients are for atoms at rest. Vzz is the tensor's principal value of largest size. A coupling is the size of eQVzz/h, for the isotope's tabulated quadrupole moment Q (Stone, IAEA, INDC(NDS)-0833, 2021).", "The gradient at Ni is less sure than the known error says. In our repeats of gradients over 0.3 × 10²¹ V/m² that passed our other checks, our DFT code's and VASP's sizes differed by over a quarter at 17 of 48 sites of Ni and 12 of 44 of Ir, against 4% of all others.", "The gradients are those of the magnetic state, whose order, uneven filling of the orbitals or slight distortion can give a site a gradient or an asymmetry that the structure's symmetry forbids. Where it makes a site's atoms differ, the largest is given. An NQR line leaves out the hyperfine field of that order, which would split it.", "The remaining notes are on the crystal's structure and ground state.", "In our tests on oxides of divalent Mn or Ni, the gap in r²SCAN with a U was mostly too narrow, by up to 1.8 eV.", "r²SCAN+U can choose the wrong magnetic order, or give one to a crystal that really has none."], "caution": "The crystal's structure or ground state is in some doubt; see the notes after the results.", "structure": {"cell": {"a": 7.46}, "sites": [["Sr", "2a", 0, 0, 0], ["Ni", "6b", 0, 0.5, 0.5], ["Ti", "8c", 0.25, 0.25, 0.25], ["O", "24g", 0, 0.1855, 0.3038]], "relaxed_in": "r²SCAN+U (U = 2.4 eV on Ni and 1.4 eV on Ti)", "starting_structure": "a calculated one from the Open Quantum Materials Database"}, "values": {"sites": {"Sr": {"Vzz_1e21_V_per_m2": 0.0}, "Ni": {"Vzz_1e21_V_per_m2": 17.3, "asymmetry": 0.07, "isotope": "61Ni", "quadrupole_coupling_size_MHz": 67.8, "highest_NQR_line_MHz": 33.9}, "Ti": {"Vzz_1e21_V_per_m2": 0.1, "asymmetry": 0.0, "Vzz_axis": "along ⟨111⟩", "isotope": "49Ti", "quadrupole_coupling_size_MHz": 0.599, "highest_NQR_line_MHz": 0.128}, "O": {"Vzz_1e21_V_per_m2": -2.35, "asymmetry": 0.35, "isotope": "17O", "quadrupole_coupling_size_MHz": 1.45, "highest_NQR_line_MHz": 0.426}}}, "ground_state": {"method": "r²SCAN+U", "program": "our DFT code", "energy_above_hull_meV_per_atom": 70, "magnetic_order": "ferromagnetic", "kind_of_order_is_decided_in_this_method": false}, "notes_on_the_results": {"notes": ["Among the atoms of Ti, Vzz lies along 4 different directions.", "The remaining notes are on the crystal's structure and ground state.", "The magnetic order is undecided, since the lowest states are too close to rank with confidence.", "The gap depends on the order: in r²SCAN+U and on the same k-points, another state, with opposed spins and no net moment, has a gap that is 0.14 eV wider.", "The electrons with a U may settle in several states, and this is the lowest that a search found in this cell."]}, "run_times": {"this_property": ["Our DFT code, r²SCAN+U single point with electric field gradients (20 atoms, 6×6×6 k-mesh, spin-polarised): 35 s on 4 vCPUs (AMD EPYC)."]}}